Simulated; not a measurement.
{"formula": "TaNiVS4", "space_group": "Imma", "property": "band gap", "method": {"name": "HSE06, without phonons or spin–orbit coupling", "program": "dft", "known_error": "In our tests HSE06 left no gap in two magnets that are measured to have one of about 1 eV or more."}, "notes": ["The calculation keeps the crystal's symmetry, so it could miss a gap that needs orbitals or charges to order, or atoms to pair.", "Spin–orbit coupling, which is left out, can open a gap in a partly filled 4d or 5d shell.", "The remaining notes are on the crystal's structure and ground state.", "Without a U, r²SCAN can turn an insulating sulfide or selenide with moments into a metal, as r²SCAN did GaV₄S₈ in our tests, though most such metals had no gap in HSE06 either.", "r²SCAN can give a metal moments that are too large, or that the real one lacks, and can choose the wrong order."], "values": {"band_gap_eV": 0.0}, "structure": {"cell": {"a": 6.981, "b": 7.204, "c": 9.62}, "sites": [["Ni", "4e", 0, 0.25, 0.6234], ["Ta", "4c", 0.25, 0.25, 0.25], ["V", "4a", 0, 0, 0], ["S", "8h", 0, -0.0059, 0.7461], ["S", "8i", 0.2359, 0.25, 0.9963]], "relaxed_in": "r²SCAN", "starting_structure": "a calculated one from the Alexandria database"}, "ground_state": {"method": "r²SCAN", "program": "dft", "energy_above_hull_meV_per_atom": 56, "band_gap_eV": 0.0, "band_gap_with_spin_orbit_eV": 0.0, "magnetic_order": "ferrimagnetic"}, "notes_on_the_results": {"notes": ["Neither spin has a gap at the Fermi level in HSE06."]}, "run_times": {"this_property": ["HSE06 single point with band energies, 2 runs (14 atoms, 4×4×4 k-mesh, bands at 11 k-points, spin-polarised): 76 to 86 s each on 16 vCPUs (AMD EPYC).", "PBEsol+U single point, 2 runs (14 atoms, 16 k-points, spin-polarised): 10 to 20 s each on 4 vCPUs (Intel Xeon).", "PBEsol+U search for the lowest filling of the orbitals (14 atoms, 16 k-points, spin-polarised, light settings): 47 s on 4 vCPUs (Intel Xeon).", "Together these used 48 vCPU-minutes."]}}